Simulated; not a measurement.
{"formula": "ZnIn12Bi3", "space_group": "P4/mmm", "property": "plasma frequency and Fermi velocity", "method": {"name": "r²SCAN", "program": "The DFT code and BoltzTraP2 26.3.1", "known_error": "In our tests on 28 metals, its plasma frequencies missed the measured ones by 13% in the median and were mostly too high, most of all in the magnets Fe and FeSn, at 1.7 and 2.6 times the measured."}, "notes": ["BoltzTraP2 interpolated the bands from 2210 irreducible k-points. The sums over the Fermi surface are at 300 K, without spin–orbit coupling. The plasma frequency is Drude's, unscreened. All electrons are taken to have one mean free path λ, which isn't calculated. Correlations that make electrons heavier are left out."], "structure": {"cell": {"a": 5.01, "c": 17.385}, "sites": [["Zn", "1a", 0, 0, 0], ["In", "1c", 0.5, 0.5, 0], ["In", "1d", 0.5, 0.5, 0.5], ["In", "2h", 0.5, 0.5, 0.2468], ["In", "4i", 0, 0.5, 0.1105], ["In", "4i", 0, 0.5, 0.3707], ["Bi", "1b", 0, 0, 0.5], ["Bi", "2g", 0, 0, 0.2335]], "relaxed_in": "r²SCAN", "starting_structure": "a calculated one from the Alexandria database"}, "values": {"plasma_frequency_eV": 5.94, "rms_fermi_velocity_1e5_m_per_s": 9.47, "resistivity_times_mean_free_path_1e-16_ohm_m2": 14.4, "lowest_plasma_frequency_eV": 5.86, "highest_plasma_frequency_eV": 6.1, "resistivity_times_mean_free_path_along_best_axis_1e-16_ohm_m2": 14.2, "resistivity_times_mean_free_path_along_worst_axis_1e-16_ohm_m2": 14.7}, "ground_state": {"method": "r²SCAN", "program": "dft", "energy_above_hull_meV_per_atom": 90, "magnetic_order": "none"}, "notes_on_the_results": {"notes": ["The plasma frequency is 5.86 eV in the ab plane and 6.10 along c, with a root mean square of 5.94. On their own k-mesh, these sums have 0.41 states per eV and atom at the Fermi level.", "The resistivity times λ is 14.2 × 10⁻¹⁶ Ω m² in the ab plane and 14.7 along c, with a harmonic mean of 14.4."]}, "run_times": {"this_property": ["r²SCAN single point with band energies, 12 runs (16 atoms, 128 k-points): from 9 s (bands at 30 k-points) to 1.9 min (bands at 320 k-points) on 16 vCPUs, summing to 12 min.", "BoltzTraP2, band interpolation and Boltzmann transport, 6 runs (16 atoms): from 5 s (7 bands, 30 irreducible k-points) to 40 s (9 bands, 2,210 irreducible k-points) on 4 vCPUs (Intel Xeon), summing to 85 s.", "Together these used 3.2 vCPU-hours."]}}